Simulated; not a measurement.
{"formula": "KTl", "space_group": "Cmce", "property": "Bader charges", "method": {"name": "r²SCAN, with Bader's analysis of the density", "program": "our DFT code", "known_error": "In our tests on over 100 crystals, our DFT code's and VASP's mean charges of an element differed by 0.01 e in the median, and by about 0.3 e at most, in perchlorates, where our DFT code's match a calculation with all the electrons."}, "notes": ["Sites are numbered by element in the order of the structure's list, and are given only where an element's atoms differ by 0.05 e or more.", "A Bader charge is not an oxidation state: in a salt it's usually smaller, and in an alloy it also counts how the atoms share the space.", "Our own script averages the atoms' charges, and gives any maximum of the density on a bond between two like atoms of a non-metal or metalloid to those atoms.", "The values leave out spin–orbit coupling."], "caution": "The crystal's structure or ground state is in some doubt; see the notes after the results.", "structure": {"cell": {"a": 15.641, "b": 15.349, "c": 8.014}, "sites": [["K", "8d", 0.1806, 0, 0], ["K", "8e", 0.25, 0.2243, 0.25], ["K", "8f", 0, 0.1993, 0.9259], ["Tl", "8f", 0, 0.0366, 0.28], ["Tl", "16g", 0.1133, 0.107, 0.5623]], "relaxed_in": "r²SCAN", "starting_structure": "a calculated one from the Materials Project"}, "values": {"mean_charges_e": {"K": 0.71, "Tl": -0.71}, "charges_of_unlike_sites_e": {"Tl1": -0.63, "Tl2": -0.75}, "mean_basin_volumes_Å3": {"K": 28.3, "Tl": 51.9}}, "ground_state": {"method": "r²SCAN", "program": "our DFT code", "energy_above_hull_meV_per_atom": 0, "magnetic_order": "none"}, "notes_on_the_results": {"notes": ["The remaining notes are on the crystal's structure and ground state.", "The ground state's band edges weren't searched for again with spin–orbit coupling, so its gap with that may be too wide.", "In r²SCAN, a gap as narrow as this crystal's is often half the real one, or less."]}, "run_times": {"this_property": ["Our DFT code, r²SCAN single point with Bader charges (24 atoms, 48 k-points): 17 s on 16 vCPUs (AMD EPYC)."]}}